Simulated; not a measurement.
{"property": "hyperfine couplings of a paramagnetic defect, as ESR and ENDOR would see them", "host": "4H-SiC", "formula": "SiC", "defect": "B on a site of C next to Cl on a site of C", "symbol": "B_C–Cl_C", "charge": 1, "spin_S": "1/2", "lies_on": "the hexagonal site of C and the quasi-cubic site of C", "method": "Every coupling is calculated by DFT, and not measured, in the plane-wave PAW program VASP 6.6.1 (a patched build), with the tensors as in Szász, Hornos, Marsman and Gali (Phys. Rev. B 88, 075202). Each is under its method's name: the screened hybrid HSE06; DD-PBE0, an unscreened hybrid with a share of 1/ε∞ = 0.151 of exact exchange (with ε∞ from r²SCAN in our DFT code); the meta-GGA r²SCAN; or the GGA PBEsol. With less exact exchange a trapped carrier tends to spread further. The cell has 160 sites, on r²SCAN's lattice from our DFT code, with the Γ point alone, a cutoff of 400 eV and the PAW files B, C, Cl_GW and Si_GW. The starting structure and the spin came from an earlier search over sites, shapes and spins, in r²SCAN and HSE06 in our DFT code. HSE06 relaxed it at that spin, aiming at forces under 0.05 eV/Å. Each method was then made self-consistent at that one structure and spin, from HSE06's orbitals. To show the one k-point's error, which is probably smaller in the hybrids, PBEsol was also run on a 2×2×2 Monkhorst–Pack mesh. The contact term includes VASP's perturbative term for the core's polarisation at B and C, which VASP finds with a GGA's potential in every method. It leaves out the frozen core's polarisation at Cl and Si. The calculation is scalar-relativistic, with no spin–orbit coupling, and so has no g shift and no orbital term. It has no vibrations either. Nuclear spins, moments and abundances are from EasySpin's table, after Stone (IAEA INDC(NDS)-0658 and 0650).", "lab_check": "For nuclei other than transition-metal guests' own, the method passed its check against 73 measured couplings of 45 centres: HSE06's median error in a coupling's size was 7%, with 65 within 30%. DD-PBE0's was 7%, r²SCAN's 10% and PBEsol's 19%. HSE06's median error in 16 measured quadrupole couplings' sizes was 8%, and 58 of 71 centres had the point group of their source's model. Signs weren't checked, and many of the measured values were read from abstracts or from others' tables. Another 8 measured centres have no finished calculation.", "known_error": "In tests in HSE06 on a few centres, the largest coupling of the atom with the most spin changed by up to 7% in a cell twice as large (5 centres, in SiC, AlN, Si₃N₄ and HfO₂), by up to 3% with a higher cutoff and finer grids (9 centres), and by under 1% when relaxed further (10). In the first two of those tests, weaker couplings changed by up to 11% and 6%. All of those were at the Γ point. For five more centres in smaller cells of InGaZnO₄, In₂O₃ and ZnO, three of them at a mean-value point, the higher cutoff and finer grids changed none by over 4%. In narrower gaps the spin reaches further, and the errors are larger: for Se⁺ in Si, in PBEsol, 512 sites on a mesh changed the nearest Si's coupling by about 20%, and a weaker one by over a factor of two. Each PAW file was tested on a few small radicals or free ions, against all-electron X2C in PySCF in the same functional, with the coupling's operator by our own code. Each isotope below has VASP's error in a for the worst test with s-like spin, and for the worst with pure p or d spin, whose a comes from polarisation alone, where there was such a test. Those errors are percentages of the all-electron HSE06 value, and a positive one lies on the side away from zero. With p or d spin, much of r²SCAN's and PBEsol's difference from HSE06 in a is this error in the core's treatment, so b and the atoms' spins compare the functionals more fairly. The field gradients weren't tested in that way. Quadrupole couplings of B, Zn, Ga, Ge and In may be somewhat off. Searching 61 defects again, with three times the random moves, found a lower state at 7 of their 183 stable charges (4%).", "definitions": "Couplings are for H = S·A·I, with the state's whole spin S, and include the sign of the isotope's magnetic moment. The isotropic part a is the contact term. The axial part b is half of the dipolar principal value of largest size, so an axial tensor has a + 2b along its axis and a − b across it. At g = 2, 28.0 MHz splits a line by 1 mT. Vzz is the electric field gradient's principal value of largest size, and η is |Vxx − Vyy|/|Vzz|. In the methods other than HSE06, b and Vzz are from the principal values whose axes lie nearest to HSE06's. An atom's spin is the net spin, in electrons, of all the space that is nearer to it than to any other atom, so a vacancy's is shared among its neighbours. The parts by angular momentum are those within its PAW sphere, which misses much of a diffuse orbital and can take in some of a neighbour's. Places are in Å from the defect's middle. They and the axes are in the Cartesian frame of the primitive cell below. A small v is a vacancy.", "structure_in_HSE06": {"in_words": "One Cl lies on a 4-fold site of C, with 4 Si at 2.24 to 2.49 Å. One B lies on a 4-fold site of C, with 4 Si at 1.85 to 1.94 Å. Those two atoms are 3.17 Å apart.", "atoms_as_element_x_y_z_spin": ["Cl -0.78 -0.45 -1.30 0.02", "B 0.78 0.45 1.30 0.00", "Si 1.11 0.64 -0.51 0.00", "Si 0.81 -1.36 1.92 0.00", "Si -0.77 1.38 1.92 0.00", "Si 2.37 1.37 1.92 0.00", "Si -2.58 0.61 -0.49 0.00", "Si -0.76 -2.54 -0.49 0.00", "Si -0.75 -0.43 -3.79 0.34"]}, "spin_on_all_atoms_by_element": {"HSE06": {"B": 0.0, "C": 0.29, "Cl": 0.02, "Si": 0.69}, "DD-PBE0": {"B": 0.0, "C": 0.3, "Cl": 0.02, "Si": 0.69}, "r²SCAN": {"B": 0.0, "C": 0.3, "Cl": 0.01, "Si": 0.69}, "PBEsol": {"B": 0.0, "C": 0.31, "Cl": 0.02, "Si": 0.67}, "PBEsol on the mesh": {"B": 0.0, "C": 0.32, "Cl": 0.02, "Si": 0.66}}, "isotopes": {"³⁵Cl": {"I": "3/2", "γ/2π_MHz/T": 4.177, "Q_barn": -0.0817, "natural_abundance_percent": 75.78, "tests_on_radicals": {"with s-like spin": {"all_electron_a_in_HSE06_MHz": 75.1, "VASP's_error_percent": {"HSE06": 2, "r²SCAN": -10, "PBEsol": 9}}, "with pure p spin": {"all_electron_a_in_HSE06_MHz": -17.0, "VASP's_error_percent": {"HSE06": -28, "r²SCAN": 82, "PBEsol": -97}}, "VASP's_error_in_b_in_HSE06_percent": 0}}, "¹¹B": {"I": "3/2", "γ/2π_MHz/T": 13.663, "Q_barn": 0.04059, "natural_abundance_percent": 80.1, "tests_on_radicals": {"with s-like spin": {"all_electron_a_in_HSE06_MHz": 375, "VASP's_error_percent": {"HSE06": 1, "r²SCAN": 2, "PBEsol": 4}}, "with pure p spin": {"all_electron_a_in_HSE06_MHz": -22.0, "VASP's_error_percent": {"HSE06": 99, "r²SCAN": -81, "PBEsol": 5}}, "VASP's_error_in_b_in_HSE06_percent": 2}}, "²⁹Si": {"I": "1/2", "γ/2π_MHz/T": -8.465, "natural_abundance_percent": 4.6832, "tests_on_radicals": {"with s-like spin": {"all_electron_a_in_HSE06_MHz": -416, "VASP's_error_percent": {"HSE06": 1, "r²SCAN": -5, "PBEsol": 2}}, "with pure p spin": {"all_electron_a_in_HSE06_MHz": -145, "VASP's_error_percent": {"HSE06": 3, "r²SCAN": -15, "PBEsol": 8}}, "VASP's_error_in_b_in_HSE06_percent": -1}}, "¹³C": {"I": "1/2", "γ/2π_MHz/T": 10.708, "natural_abundance_percent": 1.07, "tests_on_radicals": {"with s-like spin": {"all_electron_a_in_HSE06_MHz": 288, "VASP's_error_percent": {"HSE06": 1, "r²SCAN": 9, "PBEsol": 5}}, "with pure p spin": {"all_electron_a_in_HSE06_MHz": 83.2, "VASP's_error_percent": {"HSE06": 5, "r²SCAN": 40, "PBEsol": 19}}, "VASP's_error_in_b_in_HSE06_percent": 3}}}, "about_the_shells": "No symmetry was imposed on the runs. The approximate point group has those of the crystal's operations that keep the nearby atoms within 0.07 Å (0.2 Å in a flexible network, if its bonds match), and the main spins and their couplings within 15%, in HSE06 or on a mesh if one was run. Spins and tensors are averaged over it, since the supercell and its k-point often have less symmetry than the defect. Where they split like nuclei by more than that, the group found is too low. A shell is the nuclei of one element that lie about as far from the defect's middle and whose principal values match within about 5% of the largest, by symmetry or by chance. Its values are their mean, and its place, neighbours and axis are those of one of them. Only the defect's own atoms, those with the most spin and the most strongly coupled are given, and none that lies nearly as close to the defect's image in the next cell. The values are for one frozen structure, whose spin can be gathered on fewer atoms than ESR finds. A real centre that hops or tunnels between like distortions shows their average, and one on another of the host's sites may differ.", "approximate_point_group": "Cs", "shells": [{"nucleus": "³⁵Cl", "count": 1, "role": "the defect's own", "place_Å": "-0.78 -0.45 -1.30", "from_the_nearest_atom_with_the_most_spin_Å": 2.49, "neighbours": "4 Si at 2.24 to 2.49 Å", "spin_on_each_atom": {"HSE06": 0.016, "DD-PBE0": 0.016, "r²SCAN": 0.015, "PBEsol": 0.016, "PBEsol on the mesh": 0.017}, "spin_in_its_sphere_in_HSE06": {"s": 0.005, "p": 0.005, "d": 0.002}, "isotropic_a_MHz": {"HSE06": 50.7, "DD-PBE0": 52.4, "r²SCAN": 48.0, "PBEsol": 59.9, "PBEsol on the mesh": 53.8}, "axial_b_MHz": {"HSE06": 1.43, "DD-PBE0": 1.34, "r²SCAN": 1.33, "PBEsol": 1.09, "PBEsol on the mesh": 1.53}, "principal_values_in_HSE06_MHz": [53.5, 49.4, 49.1], "axis_of_b_in_HSE06": "0.18 0.10 0.98", "quadrupole_coupling_eQVzz/h_MHz": {"HSE06": 12.1, "DD-PBE0": 11.9, "r²SCAN": 11.6, "PBEsol": 11.0, "PBEsol on the mesh": 12.1}, "η_in_HSE06": 0.41}, {"nucleus": "¹¹B", "count": 1, "role": "the defect's own", "place_Å": "0.78 0.45 1.30", "from_the_nearest_atom_with_the_most_spin_Å": 5.39, "neighbours": "4 Si at 1.85 to 1.94 Å", "spin_on_each_atom": {"HSE06": 0.001, "DD-PBE0": 0.001, "r²SCAN": 0.001, "PBEsol": 0.001, "PBEsol on the mesh": 0.001}, "isotropic_a_MHz": {"HSE06": -0.01, "DD-PBE0": -0.05, "r²SCAN": 0.0, "PBEsol": -0.11, "PBEsol on the mesh": 0.38}, "core's_part_of_a_in_HSE06_MHz": -0.07, "axial_b_MHz": {"HSE06": 0.13, "DD-PBE0": 0.14, "r²SCAN": 0.13, "PBEsol": 0.14, "PBEsol on the mesh": 0.15}, "principal_values_in_HSE06_MHz": [0.26, -0.16, -0.14], "axis_of_b_in_HSE06": "0.22 0.13 0.97", "quadrupole_coupling_eQVzz/h_MHz": {"HSE06": -0.44, "DD-PBE0": -0.44, "r²SCAN": -0.45, "PBEsol": -0.44, "PBEsol on the mesh": -0.33}, "η_in_HSE06": 0.16}, {"nucleus": "²⁹Si", "count": 1, "role": "the one with the most spin in HSE06", "place_Å": "-0.75 -0.43 -3.79", "neighbours": "3 C at 1.83 to 1.84 Å, 1 Cl at 2.49 Å and 3 Si at 2.61 to 2.62 Å", "spin_on_each_atom": {"HSE06": 0.338, "DD-PBE0": 0.324, "r²SCAN": 0.338, "PBEsol": 0.281, "PBEsol on the mesh": 0.29}, "spin_in_its_sphere_in_HSE06": {"s": 0.02, "p": 0.14, "d": 0.016}, "isotropic_a_MHz": {"HSE06": -165, "DD-PBE0": -156, "r²SCAN": -183, "PBEsol": -146, "PBEsol on the mesh": -138}, "axial_b_MHz": {"HSE06": -48.2, "DD-PBE0": -46.5, "r²SCAN": -47.0, "PBEsol": -40.6, "PBEsol on the mesh": -42.4}, "principal_values_in_HSE06_MHz": [-261, -117, -116], "axis_of_b_in_HSE06": "0.01 0.00 1.00"}, {"nucleus": "¹³C", "count": 2, "place_Å": "-2.34 0.48 -3.80", "from_the_nearest_atom_with_the_most_spin_Å": 1.83, "neighbours": "4 Si at 1.83 to 1.91 Å", "spin_on_each_atom": {"HSE06": 0.032, "DD-PBE0": 0.032, "r²SCAN": 0.031, "PBEsol": 0.032, "PBEsol on the mesh": 0.033}, "spin_in_its_sphere_in_HSE06": {"s": 0.004, "p": 0.005}, "isotropic_a_MHz": {"HSE06": 30.8, "DD-PBE0": 30.6, "r²SCAN": 34.4, "PBEsol": 29.8, "PBEsol on the mesh": 23.0}, "core's_part_of_a_in_HSE06_MHz": -0.4, "axial_b_MHz": {"HSE06": 2.15, "DD-PBE0": 2.08, "r²SCAN": 2.19, "PBEsol": 1.9, "PBEsol on the mesh": 2.19}, "principal_values_in_HSE06_MHz": [35.1, 28.8, 28.4], "axis_of_b_in_HSE06": "-0.58 0.35 0.74"}, {"nucleus": "²⁹Si", "count": 2, "place_Å": "-2.29 0.45 -5.71", "from_the_nearest_atom_with_the_most_spin_Å": 2.62, "neighbours": "4 C at 1.88 to 1.91 Å and 1 Si at 2.62 Å", "spin_on_each_atom": {"HSE06": 0.054, "DD-PBE0": 0.053, "r²SCAN": 0.052, "PBEsol": 0.049, "PBEsol on the mesh": 0.05}, "spin_in_its_sphere_in_HSE06": {"s": 0.003, "p": 0.001, "d": 0.014}, "isotropic_a_MHz": {"PBEsol": -28.6}, "axial_b_MHz": {"HSE06": -1.0, "DD-PBE0": -1.07, "r²SCAN": -0.81, "PBEsol": -1.23, "PBEsol on the mesh": -1.22}, "principal_values_in_HSE06_MHz": [-26.1, -23.3, -23.0], "axis_of_b_in_HSE06": "0.89 -0.43 0.16"}, {"nucleus": "¹³C", "count": 2, "place_Å": "-0.74 -3.99 -6.30", "from_the_nearest_atom_with_the_most_spin_Å": 4.36, "neighbours": "4 Si at 1.88 to 1.89 Å", "spin_on_each_atom": {"HSE06": 0.015, "DD-PBE0": 0.015, "r²SCAN": 0.015, "PBEsol": 0.015, "PBEsol on the mesh": 0.016}, "spin_in_its_sphere_in_HSE06": {"s": 0.003, "p": 0.007}, "isotropic_a_MHz": {"HSE06": 23.1, "DD-PBE0": 23.5, "r²SCAN": 23.6, "PBEsol": 24.5, "PBEsol on the mesh": 21.1}, "core's_part_of_a_in_HSE06_MHz": -0.89, "axial_b_MHz": {"HSE06": 1.35, "DD-PBE0": 1.34, "r²SCAN": 1.34, "PBEsol": 1.27, "PBEsol on the mesh": 1.47}, "principal_values_in_HSE06_MHz": [25.8, 21.7, 21.7], "axis_of_b_in_HSE06": "0.03 0.79 0.61"}, {"nucleus": "¹³C", "count": 1, "place_Å": "2.34 1.35 -6.30", "from_the_nearest_atom_with_the_most_spin_Å": 4.36, "neighbours": "4 Si at 1.88 Å", "spin_on_each_atom": {"HSE06": 0.018, "DD-PBE0": 0.018, "r²SCAN": 0.018, "PBEsol": 0.018, "PBEsol on the mesh": 0.017}, "spin_in_its_sphere_in_HSE06": {"s": 0.003, "p": 0.009}, "isotropic_a_MHz": {"HSE06": 19.9, "DD-PBE0": 19.9, "r²SCAN": 20.5, "PBEsol": 19.9, "PBEsol on the mesh": 22.3}, "core's_part_of_a_in_HSE06_MHz": -1.44, "axial_b_MHz": {"HSE06": 1.73, "DD-PBE0": 1.74, "r²SCAN": 1.73, "PBEsol": 1.73, "PBEsol on the mesh": 1.53}, "principal_values_in_HSE06_MHz": [23.4, 18.2, 18.1], "axis_of_b_in_HSE06": "0.69 0.40 -0.61"}, {"nucleus": "²⁹Si", "count": 1, "caution": "Some of these results are doubtful; see the notes after them.", "place_Å": "0.79 0.45 -5.71", "from_the_nearest_atom_with_the_most_spin_Å": 2.61, "neighbours": "4 C at 1.88 to 1.91 Å and 1 Si at 2.61 Å", "spin_on_each_atom": {"HSE06": 0.055, "DD-PBE0": 0.054, "r²SCAN": 0.052, "PBEsol": 0.05, "PBEsol on the mesh": 0.051}, "spin_in_its_sphere_in_HSE06": {"s": 0.002, "p": 0.001, "d": 0.015}, "isotropic_a_MHz": {"HSE06": -13.8, "DD-PBE0": -13.9, "r²SCAN": -11.2, "PBEsol": -14.2, "PBEsol on the mesh": -24.4}, "axial_b_MHz": {"HSE06": -1.09, "DD-PBE0": -1.14, "r²SCAN": -0.98, "PBEsol": -1.25, "PBEsol on the mesh": -1.27}, "principal_values_in_HSE06_MHz": [-16.0, -12.8, -12.7], "axis_of_b_in_HSE06": "0.87 0.50 0.04", "notes_on_the_results": {"caution": ["Between the one k-point and the mesh, PBEsol differs by over a third in this shell's largest hyperfine coupling, so every method is rough there."]}}], "agreement_between_methods": {"about": "Each is against HSE06. The overlap is 1 − Σ|s − s′|/Σ(|s| + |s′|) over all atoms, and is 1 where their spins are the same. The counts and the mean are over the shells above that have a principal value of 5 MHz or more in HSE06, and the mean is of the changes' sizes, in the principal value whose axis lies nearest to that of HSE06's largest.", "DD-PBE0": {"overlap_of_the_atoms'_spins": 0.98, "shells_with_the_same_sign_of_a": "7 of 7", "same_strongest_shell": true, "mean_change_in_the_largest_principal_value_percent": 2}, "r²SCAN": {"overlap_of_the_atoms'_spins": 0.99, "shells_with_the_same_sign_of_a": "7 of 7", "same_strongest_shell": true, "mean_change_in_the_largest_principal_value_percent": 8}, "PBEsol": {"overlap_of_the_atoms'_spins": 0.92, "shells_with_the_same_sign_of_a": "7 of 7", "same_strongest_shell": true, "mean_change_in_the_largest_principal_value_percent": 9}}, "host_crystal": {"space_group": "P6_3mc", "primitive_cell_Å": ["3.0779 0.0000 0.0000", "-1.5390 2.6655 0.0000", "0.0000 0.0000 10.0772"], "supercell_matrix": [[0, 4, 0], [2, -1, -1], [-5, -2, 0]], "nearest_image_Å": 12.3}, "run_times": ["a rough start in PBEsol or PBEsol+U, an HSE06 relaxation, and the couplings in HSE06 and then in the three other methods, and in PBEsol on a mesh, in VASP (160 atoms): 2,957 s on 16 vCPUs (Intel Xeon)."]}